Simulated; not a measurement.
{"formula": "Ba2LaAlTe5", "space_group": "Cmc2_1", "property": "surface energy and band edges", "of": {"face": "(1 0 0)", "termination": "Ba2LaAlTe5, with Ba2LaAlTe5 at 2.28 Å beneath it as cut"}, "method": {"name": "r²SCAN+rVV10 on a slab, with HSE06 for the band edges that are marked so", "program": "dft", "known_error": "In our tests on ten faces, ionisation energies were on average 0.4 eV off in HSE06 and 0.8 in r²SCAN, and up to 1.1 and 1.7 too low (MgO), and seven faces' affinities 0.3 and 0.4 eV off on average, and up to 0.9 and 1.2; the surface energy is untested."}, "notes": ["The band edges are the crystal's own, and leave out the face's states in the gap.", "The cut breaks 8.3 Ba–Te (3.44 to 3.68 Å), 2.8 La–Te (3.15 to 3.27 Å) and 1.4 Al–Te (2.74 Å) bonds per nm², for the two new faces together.", "The slab is bare and stoichiometric. A learned potential (PET-OMat) chose its cut and starting positions, from which r²SCAN+rVV10 relaxed it, with its middle held. A reconstruction may have been missed.", "The remaining notes are on the crystal's structure and ground state.", "The gap in r²SCAN+rVV10 is typically 20 to 30% too narrow, by our tests.", "With spin–orbit coupling a gap in r²SCAN+rVV10 is usually too narrow, so it needn't be nearer the real one than the gap without."], "values": {"surface_energy_J_per_m2": 0.73, "ionisation_energy_eV": 4.74, "electron_affinity_eV": 3.41, "ionisation_energy_hse06_eV": 4.93, "electron_affinity_hse06_eV": 3.28, "gap_at_face_eV": 1.18, "filled_surface_states_above_valence_top_eV": 0.15, "tensile_surface_stress_averaged_over_directions_N_per_m": 0.2, "outer_atoms_move_out_from_slab_middle_A": {"Te": {"least": -0.05, "greatest": 0.31}, "La": -0.19, "Ba": -0.22, "Al": -0.57}}, "structure": {"cell": {"a": 4.556, "b": 20.293, "c": 14.33}, "sites": [["Ba", "4a", 0, 0.1202, 0], ["Ba", "4a", 0, 0.1218, 0.3522], ["La", "4a", 0, 0.2001, 0.6579], ["Al", "4a", 0, 0.442, 0.268], ["Te", "4a", 0, 0.0348, 0.6665], ["Te", "4a", 0, 0.299, 0.0056], ["Te", "4a", 0, 0.3159, 0.3202], ["Te", "4a", 0, 0.3533, 0.6757], ["Te", "4a", 0, 0.4977, 0.9256]], "relaxed_in": "r²SCAN+rVV10", "starting_structure": "a calculated one from the Alexandria database", "slab": {"atoms": 144, "thickness_A": 18.2, "surface_cell": {"a": 14.33, "b": 20.29, "gamma": 90.0}}}, "ground_state": {"method": "r²SCAN+rVV10", "program": "dft", "energy_above_hull_meV_per_atom": 14, "magnetic_order": "none"}, "notes_on_the_results": {"notes": ["The values leave out spin–orbit coupling, which takes the crystal's gap from 1.33 to 1.13 eV, and can move both band edges.", "Another cut of this face gives 0.7 J/m²."]}, "run_times": {"this_property": ["The learned potential PET-OMat, first guess at the structure, which DFT may not use (18 atoms): 8 s on 4 vCPUs (Intel Xeon).", "The learned potential PET-OMat, screening and relaxations of candidate slabs, 4 runs (at most 128 atoms): from 52 s (1 face) to 6.1 min (14 faces) on 16 vCPUs, summing to 11 min.", "r²SCAN+rVV10 relaxation in a fixed cell, 8 runs (cell with vacuum): from 57 s (36 atoms, 8 k-points, 6 steps) to 4.7 min (144 atoms, 2 k-points, 7 steps) on 16 vCPUs, summing to 17 min.", "r²SCAN+rVV10 single point, 26 runs: from 9 s (18 atoms, 22 k-points) to 8.3 min (72 atoms, 36 k-points, cell with vacuum) on 16 vCPUs (AMD EPYC), summing to 38 min.", "r²SCAN+rVV10 single point, 2 runs (18 atoms): 32 s (20 k-points) and 42 s (30 k-points) on 4 vCPUs.", "r²SCAN+rVV10 single point with band energies, 4 runs (cell with vacuum): from 2.6 min (54 atoms, 14 k-points, bands at 18 k-points) to 10 min (144 atoms, 2 k-points, bands at 9 k-points) on 16 vCPUs (AMD EPYC), summing to 26 min.", "r²SCAN+rVV10 single point with band energies, 2 runs (18 atoms, bands at 1 k-point): 21 s (10 k-points) and 27 s (24 k-points) on 4 vCPUs.", "HSE06 single point (18 atoms, 24 k-points): 40 s on 32 vCPUs (AMD EPYC).", "HSE06 single point, 4 runs (cell with vacuum): from 2.7 min to 3.3 min (both of those: 90 atoms, 1 k-point) on 16 vCPUs (AMD EPYC), summing to 12 min.", "Together these used 28 vCPU-hours.", "These runs were for 8 cuts of its faces together."]}}